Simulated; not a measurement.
{"formula": "SrZnO2", "space_group": "Pnma", "property": "elastic stiffness", "method": {"name": "r²SCAN, from the stresses under strains of about 1% with the atoms relaxed, at 0 K", "program": "dft", "known_error": "In our tests of r²SCAN on semiconductors and insulators without moments, the bulk modulus was typically 6% from the measured one (167 crystals), and the shear modulus 4%, mostly too high (57)."}, "notes": ["The constants are the independent ones, in Voigt's notation, with x along a and y in the plane of a and b.", "The first three moduli are a polycrystal's, as Hill's means of Reuss's and Voigt's bounds, and they give the sound speeds and the Debye temperature. The hydrostatic bulk modulus is a single crystal's, in the limit of zero pressure. The minimum conductivity is Cahill's estimate of what vibrations alone would carry in the same solid fully disordered, at high temperature, and isn't the crystal's.", "An elastically stable crystal can still have unstable vibrations.", "The remaining notes are on the crystal's structure and ground state.", "The gap in r²SCAN is typically 20 to 30% too narrow, by our tests."], "caution": "The crystal's structure or ground state is in some doubt; see the notes after the results.", "structure": {"cell": {"a": 5.818, "b": 3.337, "c": 11.331}, "sites": [["Sr", "4c", 0.1924, 0.25, 0.1311], ["Zn", "4c", 0.2935, 0.25, 0.8689], ["O", "4c", 0.049, 0.25, 0.7418], ["O", "4c", 0.2619, 0.25, 0.4585]], "relaxed_in": "r²SCAN", "starting_structure": "a measured one from the Crystallography Open Database"}, "values": {"bulk_modulus_GPa": 104, "shear_modulus_GPa": 54.6, "young_modulus_GPa": 139, "poisson_ratio": 0.28, "elastically_stable": true, "elastic_constants_GPa": {"C11": 170, "C12": 54.2, "C13": 55.4, "C22": 224, "C23": 65.7, "C33": 198, "C44": 68.3, "C55": 29.7, "C66": 51.2}, "density_g_per_cm3": 5.59, "hydrostatic_bulk_modulus_GPa": 103, "bulk_modulus_bounds_GPa": [103, 105], "shear_modulus_bounds_GPa": [51.5, 57.6], "universal_anisotropy_index": 0.61, "bulk_over_shear_modulus": 1.9, "young_moduli_along_x_y_z_GPa": [148, 194, 169], "linear_compressibilities_along_x_y_z_per_TPa": [4.06, 2.58, 3.06], "longitudinal_sound_speed_km_per_s": 5.62, "transverse_sound_speed_km_per_s": 3.13, "mean_sound_speed_km_per_s": 3.48, "debye_temperature_K": 433, "minimum_lattice_thermal_conductivity_W_per_m_K": 1.2}, "ground_state": {"method": "r²SCAN", "program": "dft", "energy_above_hull_meV_per_atom": 0, "magnetic_order": "none"}, "notes_on_the_results": {"notes": ["The remaining notes are on the crystal's structure and ground state.", "Learned potentials relaxed some other structures of this formula and put them higher, and DFT didn't calculate them, so one may still be lower."]}, "run_times": {"this_property": ["r²SCAN relaxation in a fixed cell for the elastic constants, 7 runs (16 atoms, 80 k-points): from 5 s (1 step) to 56 s (7 steps) on 16 vCPUs, summing to 4.0 min."]}}